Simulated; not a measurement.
{"formula": "CsH3P2O7·H2O", "space_group": "P-1", "property": "spin–orbit splittings at the band edges", "method": {"name": "r²SCAN with spin–orbit coupling", "program": "dft", "known_error": "In our tests on 11 semiconductors with no atom heavier than tellurium, r²SCAN's split-off energies were typically 5% under the measured ones (in Carrier and Wei, arXiv:cond-mat/0403409), while its gaps are usually too narrow, and its spin splittings have had only one test against measurement (Sakano et al., arXiv:1205.3005)."}, "notes": ["The bands, and so the gap, were made self-consistent with spin–orbit coupling, with no atom moved.", "The crystal has an inversion, which with time reversal keeps every level twofold, so no band's spins are split.", "Coordinates of k are in the reciprocal axes of the conventional cell.", "The remaining notes are on the crystal's structure and ground state.", "The gap in r²SCAN is typically 20 to 30% too narrow, by our tests."], "caution": "The crystal's structure or ground state is in some doubt; see the notes after the results.", "values": {"r²SCAN_gap_without_the_coupling_eV": 6.39, "r²SCAN_gap_with_the_coupling_eV": 6.39, "valence_top_at": "near k = (0.13, 0.58, 0.46)", "conduction_bottom_at": "Γ", "valence_spin_splitting_meV": 0, "valence_spin_splitting_coefficient_α_eV_Å": 0, "conduction_spin_splitting_meV": 0, "conduction_spin_splitting_coefficient_α_eV_Å": 0}, "structure": {"cell": {"a": 6.827, "b": 7.823, "c": 8.179, "alpha": 74.84, "beta": 69.09, "gamma": 88.64}, "sites": [["Cs", "2i", 0.1366, 0.3173, 0.1563], ["H", "2i", 0.1793, 0.7867, 0.1537], ["H", "2i", 0.2547, 0.0418, 0.5257], ["H", "2i", 0.2692, 0.5681, 0.4688], ["H", "2i", 0.3914, 0.7678, 0.8199], ["H", "2i", 0.4484, 0.6305, 0.7143], ["P", "2i", 0.2123, 0.2485, 0.6685], ["P", "2i", 0.3832, 0.8437, 0.2922], ["O", "2i", 0.024, 0.2974, 0.8067], ["O", "2i", 0.1657, 0.0627, 0.6469], ["O", "2i", 0.2404, 0.7002, 0.4613], ["O", "2i", 0.3086, 0.3813, 0.4857], ["O", "2i", 0.3274, 0.8459, 0.1247], ["O", "2i", 0.3531, 0.6464, 0.8294], ["O", "2i", 0.379, 0.0184, 0.3338], ["O", "2i", 0.3847, 0.2204, 0.7665]], "relaxed_in": "r²SCAN", "starting_structure": "a calculated one from the Materials Project"}, "ground_state": {"method": "r²SCAN", "program": "dft", "energy_above_hull_meV_per_atom": 20, "magnetic_order": "none"}, "notes_on_the_results": {"notes": ["Without the coupling, neither edge is a threefold level that lies clear of the other bands, so no split-off energy is given.", "The remaining notes are on the crystal's structure and ground state.", "The crystal lies 20 meV per atom above another structure of this formula, one from the Materials Project in space group P2_1/c."]}, "run_times": {"this_property": ["r²SCAN+SOC single point with band energies (32 atoms, 36 k-points, with a search for the band edges over many further k-points): 26 s on 16 vCPUs (AMD EPYC)."]}}